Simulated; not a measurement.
{"formula": "Gd2(CO3)3", "space_group": "I2_13", "property": "relaxed structure and formation energy", "method": {"name": "r²SCAN", "program": "dft", "known_error": "On oxides and halides in our tests, it missed measured formation enthalpies by 0.07 eV per atom and volumes by 1% on average. Its competing phases and elements may have used any of our builds. Put on one zero, their energies agreed within 0.13 meV per atom in nine of ten, but about one magnetic run in fifty ended in another state."}, "notes": ["A learned potential took the relaxation's first steps, and DFT finished it. No distortion of lower symmetry was looked for, except any that an order of spins or orbitals brings, so the crystal may be unstable against one.", "The hull is built from a list of measured and predicted phases of these elements, in the same method. Most of those were relaxed by a learned potential and then loosely by DFT, which in a few left the potential's cell as it was.", "A label such as O1 counts that element's sites, in the structure's order.", "Our list of phases has no other structure of this formula, so none was compared.", "The gap in r²SCAN is typically 20 to 30% too narrow, by our tests.", "r²SCAN can choose the wrong magnetic order, or give one to a crystal that really has none."], "caution": "Some of these results are doubtful; see the notes after them.", "values": {"formation_energy_eV_per_atom": -2.402, "energy_above_hull_meV_per_atom": 0, "cohesive_energy_eV_per_atom": 6.43, "band_gap_eV": 4.86, "gap_is_direct": true, "least_direct_gap_eV": 4.86, "density_g_per_cm3": 4.18, "volume_Å3_per_atom": 14.02, "magnetic_order": "ferromagnetic", "kind_of_order_is_decided_in_this_method": false, "net_moment_μB_per_formula_unit": 14.0, "dimensions_of_bonding": 3, "is_polar": false, "nearest_neighbours_Å": {"C–O": 1.28, "Gd–O": 2.39}, "neighbours": {"Gd": "9 O (3 at 2.39, 3 at 2.43 and 3 at 2.57 Å)", "C": "3 O (2 at 1.28 and 1 at 1.29 Å)", "O1": "1 C at 1.29 Å and 2 Gd at 2.57 Å", "O2": "1 C at 1.28 Å and 2 Gd at 2.39 and 2.43 Å"}, "shortest_distances_of_other_pairs_Å": {"Gd–C": 2.87}, "lowest_mixture_of_other_formulas": [{"formula": "Gd2O2(CO3)", "space_group": "Cmcm", "share_of_atoms": 0.571, "formation_energy_eV_per_atom": -2.99, "structure_is_by_analogy": true}, {"formula": "CO2", "space_group": "Pa-3", "share_of_atoms": 0.429, "formation_energy_eV_per_atom": -1.365, "structure_is_from": "the Materials Project"}], "energy_above_that_mixture_meV_per_atom": -109}, "structure": {"cell": {"a": 9.224}, "sites": [["Gd", "8a", 0.0272, 0.0272, 0.0272], ["C", "12b", 0.335, 0, 0.25], ["O", "12b", 0.4744, 0, 0.25], ["O", "24c", -0.0046, 0.129, 0.2681]], "relaxed_in": "r²SCAN", "before_relaxation": {"source": "a guess, made by putting other elements into another crystal's structure, and relaxing or resizing it with learned potentials", "space_group": "I2_13", "cell": {"a": 9.243}, "sites": [["Gd", "8a", 0.0275, 0.0275, 0.0275], ["C", "12b", 0.3358, 0, 0.25], ["O", "12b", 0.4756, 0, 0.25], ["O", "24c", 0.0013, 0.1287, 0.2689]]}}, "notes_on_the_results": {"notes": ["The lowest orders that were compared lie within 1 meV per magnetic atom of each other, so in this method the crystal would order only below about 10 K, if at all, unless other pairs of spins couple more strongly.", "Through its 9 O, Gd shares edges with 3 Gd and 3 C, and corners with 3 Gd and 3 C. Through its 3 O, C shares edges with 2 Gd, and corners with 2 Gd.", "The formation energy is relative to ferromagnetic hcp Gd, graphite and O₂ molecules.", "The relaxed crystal is itself among the listed phases, one built by analogy.", "The magnetic order is undecided, since the lowest states are too close to rank with confidence.", "The band gap is direct, at H. Both edges of the gap belong to the minority spin. The conduction bands are as low at a point near k = (0.83, 0.17, 0.11), to within 0.01 eV. Here k is in the reciprocal axes of the conventional cell."]}, "run_times": {"relaxation_and_ground_state": ["The learned potential PET-OMat, first guess at the structure, which DFT may not use (28 atoms): 13 s on 4 vCPUs (AMD EPYC).", "r²SCAN single point, 4 runs (28 atoms, spin-polarised): from 20 s (3×3×3 k-mesh, light settings) to 25 s (32 k-points, light settings) on 4 vCPUs (Intel Xeon), summing to 93 s.", "r²SCAN single point, 10 runs (spin-polarised): from 9 s (56 atoms, 16 k-points, light settings) to 44 s (28 atoms, 5×5×5 k-mesh) on 16 vCPUs, summing to 4.1 min.", "r²SCAN relaxation (28 atoms, 3×3×3 k-mesh, spin-polarised, 5 steps): 18 s on 16 vCPUs (Intel Xeon).", "r²SCAN single point with band energies, 3 runs (28 atoms, 5×5×5 k-mesh, spin-polarised): from 24 s (bands at 18 k-points) to 48 s (bands at 24 k-points) on 16 vCPUs (Intel Xeon), summing to 1.8 min.", "Together these used 1.8 vCPU-hours."]}}